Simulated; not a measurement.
{"formula": "Rb3Tl(SeO4)2", "space_group": "P-3m1", "property": "relaxed structure and formation energy", "method": {"name": "r²SCAN", "program": "our DFT code", "known_error": "On oxides and halides in our tests, it missed measured formation enthalpies by 0.07 eV per atom and volumes by 1% on average. Its competing phases and elements may have used any of our builds. Put on one zero, their energies agreed within 0.13 meV per atom in nine of ten, but about one magnetic run in fifty ended in another state."}, "notes": ["A learned potential took the relaxation's first steps, and DFT finished it. No distortion of lower symmetry was looked for, except any that an order of spins or orbitals brings, so the crystal may be unstable against one.", "The values with spin–orbit coupling rest on a further run, with no atom moved. All the others leave it out. In our tests on six compounds, our DFT code and VASP differed by 0.01 eV per atom on average in the coupling's effect on the formation energy.", "The hull is built from a list of measured and predicted phases of these elements, in the same method. Most of those were relaxed by a learned potential and then loosely by DFT, which in a few left the potential's cell as it was.", "Without spin–orbit coupling, which lowers free atoms of Tl, Pb, Bi and Po, the cohesive energy is too high.", "A label such as Rb1 counts that element's sites, in the structure's order.", "The formation energy is relative to bcc Rb, hcp Tl, trigonal Se and O₂ molecules.", "Our list of phases has no other structure of this formula, so none was compared.", "The gap in r²SCAN is typically 20 to 30% too narrow, by our tests.", "With spin–orbit coupling a gap in r²SCAN is usually too narrow, so it needn't be nearer the real one than the gap without."], "values": {"formation_energy_eV_per_atom": -1.369, "energy_above_hull_meV_per_atom": 19, "cohesive_energy_eV_per_atom": 3.66, "band_gap_eV": 3.98, "gap_is_direct": false, "least_direct_gap_eV": 4.49, "density_g_per_cm3": 4.57, "volume_Å3_per_atom": 19.4, "magnetic_order": "none", "formation_energy_with_spin_orbit_eV_per_atom": -1.354, "band_gap_with_spin_orbit_eV": 3.84, "least_direct_gap_with_spin_orbit_eV": 4.34, "dimensions_of_bonding": 3, "is_polar": false, "nearest_neighbours_Å": {"Se–O": 1.63, "Rb–O": 2.7, "Tl–O": 2.7}, "neighbours": {"Rb1": "12 O (6 at 3.06 and 6 at 3.60 Å)", "Rb2": "10 O (1 at 2.70, 6 at 3.15 and 3 at 3.49 Å)", "Tl": "6 O at 2.70 Å [TlO₆ octahedron, angles 82 to 98°]", "Se": "4 O (1 at 1.63 and 3 at 1.66 Å) [SeO₄ tetrahedron]", "O1": "1 Se at 1.63 Å and 4 Rb (1 at 2.70 and 3 at 3.60 Å)", "O2": "1 Se at 1.66 Å, 1 Tl at 2.70 Å (Se–O–Tl 161°) and 4 Rb (1 at 3.06, 2 at 3.15 and 1 at 3.49 Å)"}, "shortest_distances_of_other_pairs_Å": {"Rb–Se": 3.73, "Rb–Tl": 3.85}, "lowest_mixture_of_other_formulas": [{"formula": "Rb2SeO4", "space_group": "Pnma", "share_of_atoms": 0.75, "formation_energy_eV_per_atom": -1.547, "structure_is_from": "the Materials Project"}, {"formula": "Tl2SeO4", "space_group": "P2_12_12_1", "share_of_atoms": 0.25, "formation_energy_eV_per_atom": -0.91, "structure_is_from": "the Materials Project"}], "energy_above_that_mixture_meV_per_atom": 19}, "structure": {"cell": {"a": 6.24, "c": 8.054}, "sites": [["Rb", "1a", 0, 0, 0], ["Rb", "2d", "1/3", "2/3", 0.33], ["Tl", "1b", 0, 0, 0.5], ["Se", "2d", "1/3", "2/3", 0.7926], ["O", "2d", "1/3", "2/3", 0.9951], ["O", "6i", 0.1902, 0.8098, 0.7182]], "relaxed_in": "r²SCAN", "before_relaxation": {"source": "a calculated one from the Alexandria database", "space_group": "P-3m1", "cell": {"a": 6.365, "c": 8.259}, "sites": [["Rb", "1a", 0, 0, 0], ["Rb", "2d", "1/3", "2/3", 0.3182], ["Tl", "1b", 0, 0, 0.5], ["Se", "2d", "1/3", "2/3", 0.7871], ["O", "2d", "1/3", "2/3", 0.9879], ["O", "6i", 0.1899, 0.8101, 0.7146]]}}, "notes_on_the_results": {"notes": ["Through its 6 O, Tl shares corners with 6 Se. Through its 4 O, Se shares corners with 3 Tl. That count leaves out Rb.", "No moments survive from a start with parallel spins.", "The band gap is indirect, from H to A. The least direct gap lies at A."]}, "run_times": {"relaxation_and_ground_state": ["The learned potential PET-MAD, first guess at the structure, which DFT may not use (14 atoms): 15 s on 4 vCPUs (Intel Xeon).", "Our DFT code, r²SCAN single point, 3 runs (14 atoms): from 13 s (36 k-points, spin-polarised) to 14 s (36 k-points) on 4 vCPUs (Intel Xeon), summing to 41 s.", "Our DFT code, r²SCAN relaxation (14 atoms, 36 k-points, 6 steps): 14 s on 4 vCPUs (Intel Xeon).", "Our DFT code, r²SCAN single point with band energies, 3 runs (14 atoms, 36 k-points): from 12 s (bands at 24 k-points) to 18 s (bands at 47 k-points) on 4 vCPUs (Intel Xeon), summing to 43 s.", "Our DFT code, r²SCAN+SOC single point with band energies, 2 runs (14 atoms, 36 k-points): 6 s (bands at 9 k-points) and 11 s (with a search for the band edges over many further k-points) on 16 vCPUs (Intel Xeon).", "Together these used 12 vCPU-minutes."]}}